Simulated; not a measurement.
{"formula": "RbAgTcF6", "space_group": "P-31c", "property": "refractive index and optical absorption", "method": {"name": "r²SCAN by independent particles, moved to HSE06's gap, without excitons, local fields, phonons or spin–orbit coupling", "program": "dft", "known_error": "We have no test on magnets, and in our tests on 54 other crystals with direct gaps over 1.2 eV, it missed the refractive index measured below the gap by 3% on average."}, "notes": ["In a magnet one shift for all transitions is crude, and those within an ion's own shell, which colour many such crystals, are missing.", "The onsets share the error of HSE06's gap. In our one test on a magnet of a 4d or 5d metal HSE06's gap was about 2 eV wider than the measured one, and in 44 magnetic insulators of 3d metals it missed by 0.7 eV on average.", "The remaining notes are on the crystal's structure and ground state.", "r²SCAN can choose the wrong magnetic order, or give one to a crystal that really has none."], "caution": "The crystal's structure or ground state is in some doubt; see the notes after the results.", "values": {"refractive_index_at_long_wavelengths": 1.62, "electronic_permittivity": 2.62, "refractive_index_at_589_nm": 1.64, "refractive_index_at_589_nm_by_polarisation": {"across c": 1.64, "along c": 1.63}, "birefringence_at_long_wavelengths": 0.015, "birefringence_at_589_nm": 0.017, "abbe_number": 45, "onset_of_direct_absorption_at_1_per_μm_eV": 4.94, "onset_above_band_gap_eV": 0.73, "onset_of_direct_absorption_at_10_per_μm_eV": 5.29, "direct_absorption_at_589_nm_per_μm": 0, "efficiency_of_an_ideal_solar_cell_0.5_μm_thick_by_direct_absorption_percent": 0.0}, "structure": {"cell": {"a": 6.425, "c": 7.885}, "sites": [["Rb", "2c", "1/3", "2/3", 0.25], ["Ag", "2b", 0, 0, 0], ["Tc", "2d", "2/3", "1/3", 0.25], ["F", "12i", 0.096, 0.4066, 0.6097]], "relaxed_in": "r²SCAN", "starting_structure": "a calculated one from the Alexandria database"}, "ground_state": {"method": "r²SCAN", "program": "dft", "energy_above_hull_meV_per_atom": 42, "magnetic_order": "ferromagnetic", "kind_of_order_is_decided_in_this_method": false}, "notes_on_the_results": {"notes": ["Every transition is moved up by 1.63 eV, which makes the least direct gap 4.71 eV, as in HSE06. The band gap in HSE06 is 4.21 eV, and without a phonon or the flip of a spin nothing is absorbed between the two.", "The transition across r²SCAN's least direct gap, at Γ, is weak: its Kane energy 2|p|²/m is 0.04 eV, as a mean over polarisations (0.05 across c and 0.00 along c). That is summed over the 2 transitions within about 0.03 eV of the lowest. The first transition at that point whose mean Kane energy is 1 eV or more lies 1.91 eV higher.", "Some polarisation reaches 1 per μm at 4.88 eV, and at 5.00 eV all of them do, a spread of 0.12 eV. By axis, it is first reached at 4.88 eV across c and 5.00 eV along c.", "Up to 12 eV, the mean ε₂, smoothed by 0.1 eV, has 7 peaks, of which the lowest in energy and the most prominent are 0.85 at 5.4 eV, 3.8 at 7.9 eV, 3.1 at 10.5 eV and 2.5 at 11.3 eV.", "The remaining notes are on the crystal's structure and ground state.", "The magnetic order is undecided, since the lowest states are too close to rank with confidence.", "The gap depends on the order: in r²SCAN and on the same k-points, another state, with opposed spins and no net moment, has a gap that is 0.09 eV wider.", "Without a U, the gap in r²SCAN of a compound with moments on an open d shell can be several times too narrow."]}, "run_times": {"this_property": ["HSE06 single point with band energies (18 atoms, 24 k-points, bands at 2 k-points, spin-polarised): 63 s on 16 vCPUs (Intel Xeon).", "r²SCAN single point with independent-particle optics (18 atoms, 180 k-points, 157 bands, k·p interpolation between the k-points, spin-polarised): 60 s on 16 vCPUs (Intel Xeon).", "r²SCAN single point with independent-particle optics (18 atoms, 180 k-points, 1 k-point for the optics, 40 empty bands, spin-polarised): 30 s on 16 vCPUs (Intel Xeon).", "Together these used 41 vCPU-minutes."]}}